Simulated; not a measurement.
{"material": "amorphous SiO₂/largely crystalline HfO₂ with an oxide layer of 75% Ge and 25% Y", "family": "dipole layers between amorphous silica and largely crystalline hafnia", "design": {"dopant": "Ge", "codopant": "Y", "share": 25}, "added_cations_1e14_per_cm2": {"Ge": 5.44, "Y": 1.81}, "method": "Learned potentials made this structure. NEP89 quenched the two films, and PET-MAD relaxed them, and then, with every mass set to 25 u, melted the middle of the stack at 5000 K, held it at 3200 K for 4.5 ps, cooled it to 1400 K in 9 ps and then to 100 K, and relaxed it. r²SCAN at 500 eV (PAW, Γ point, dipole correction) then relaxed it for up to 12 steps, towards 0.12 eV/Å. Atoms tagged 0 stayed where the potentials put them, and those tagged 2 moved as one body. The undoped stacks' and crystalline oxides' values were calculated beforehand in the DFT code, with the same PAW files. A threshold shift is the vacuum step of a blank, which is the same stack with a layer of HfO₂, less this stack's.", "check_against_measurements": "This method missed its check: for six elements, differences between mean shifts were 0.32 V off, where 0.25 was allowed and predicting no change gives 0.44. That supports a large change's direction, and not its size. The other quantities are unchecked. No measured shift was compared for Ge. Measured with Y alone, in other stacks: −0.14 V for 0.1 nm of its oxide, and −0.22 V for 0.7 nm (Zheng et al., IEEE Transactions on Electron Devices, 2022).", "limits": "There is no silicon channel, gate metal or fixed charge, and the layer was put at the interface by hand. The potentials have no explicit long-range electrostatics. PET-MAD's energies favour large dipoles more than r²SCAN's do, so it probably exaggerates differences between layers. The slab's free faces can set its gap. The melt's height is fixed by an assumed volume for each oxide, which the added thickness mostly repeats.", "note": "This is one small glass. Its step scatters from glass to glass by 0.6 to 1.2 V, depending on the layer, so only the mean of many is a prediction. A state's shares are as the DFT code divides it among the atoms, and another division would give other shares.", "zero_of_the_shifts": "The blank only adds HfO₂ to HfO₂, which should shift nothing, yet its vacuum step lies 0.26 ± 0.05 V from that of the stack with no layer, for an unknown cause. So the zero of these shifts is unsure by about that much, and those from the blank were mostly more negative than the measured ones. This layer's mean shift is negative from the blank and positive from the stack with no layer, so the calculation doesn't show which way it moves a threshold.", "threshold_shift_of_all_cells_V": {"mean": -0.084, "standard_error": 0.071, "cells": 126, "mean_from_the_stack_with_no_layer": 0.177}, "r2SCAN": {"vacuum_step_hafnia_less_silica_eV": 0.615, "slab_gap_eV": 3.127, "highest_filled_state_shares": {"O": 0.95, "Si": 0.01, "Hf": 0.03, "Ge": 0.0, "Y": 0.0}, "lowest_empty_state_shares": {"O": 0.63, "Si": 0.36, "Hf": 0.0, "Ge": 0.0, "Y": 0.0}, "threshold_shift_V": -1.412, "largest_force_left_eV_per_angstrom": 0.1, "dopants": {"Ge": {"effective_coordination_number": 3.95, "oxygen_bond_angstrom": 1.75, "share_of_its_oxygens_on_Si": 0.45, "share_of_its_oxygens_on_Hf": 0.25}, "Y": {"effective_coordination_number": 3.55, "oxygen_bond_angstrom": 2.149, "share_of_its_oxygens_on_Si": 0.29, "share_of_its_oxygens_on_Hf": 0.43}}, "Si_O_Si_bridges": 41, "oxygens_on_one_Si": 13, "O_O_bonds": 0}, "structure_from_the_learned_potentials": {"cell_angstrom": [10.5, 10.5, 29.0], "elements": "O Si O O Si O O O Si O O O Si Si O O Si O O Si Si Si O O O O O O O Si Si O O Si O Si Si O Si O O O O O O O Si O O Si O Si O Si O Si O O O Si O O O Si O O Si Si O O O O O O Hf O O Hf O Hf O Hf O O Hf O O O O O O Hf O O Hf Hf O O Hf O Hf O O O O O O Hf Hf Hf O Hf O Hf Hf O Hf O O O O Hf O O O Hf Hf O O Hf O O O Hf O O Hf O O O Hf O O O O O Ge O O Y O Ge Y O Ge Ge O Ge O O O O O Ge O O O", "tags": "11101001111001111000000001101101110011010000100011111010011010010000101122212222121121212211212111112211211111222112112211221221122212111222122111111111111111111111111", "positions_angstrom": [[0.74, 8.562, 12.588], [10.493, 8.065, 11.286], [5.983, 6.152, 9.096], [5.727, 4.44, 7.289], [5.053, 7.768, 11.626], [9.86, 3.636, 5.889], [4.069, 10.345, 7.628], [6.638, 7.352, 11.643], [0.907, 4.381, 11.502], [6.871, 3.73, 9.573], [4.758, 9.24, 12.209], [3.89, 1.062, 5.285], [5.192, 7.603, 6.073], [10.335, 4.215, 16.122], [0.669, 5.008, 10.007], [3.108, 5.934, 9.221], [1.5, 6.212, 9.314], [2.062, 2.992, 5.638], [9.553, 6.292, 6.047], [6.739, 4.906, 8.446], [4.602, 10.347, 6.082], [10.162, 10.208, 6.515], [0.714, 2.523, 7.825], [4.682, 3.587, 5.201], [3.867, 2.398, 7.544], [8.75, 5.772, 18.334], [2.001, 3.226, 11.251], [0.279, 1.008, 5.718], [8.738, 2.01, 8.881], [8.99, 9.098, 9.009], [3.622, 2.554, 5.924], [1.064, 7.555, 10.154], [1.706, 5.319, 18.362], [7.943, 6.894, 12.498], [6.201, 0.14, 6.25], [4.479, 6.776, 8.917], [1.323, 8.526, 14.163], [0.615, 1.34, 10.181], [4.22, 1.172, 8.57], [3.238, 1.235, 9.837], [7.399, 4.626, 5.313], [4.439, 8.884, 5.375], [8.222, 4.952, 7.76], [5.248, 6.187, 5.278], [5.841, 1.396, 8.989], [1.017, 6.368, 7.754], [5.783, 4.693, 5.696], [9.318, 7.638, 8.383], [2.309, 7.234, 14.337], [8.788, 4.056, 13.32], [2.152, 0.898, 12.311], [2.071, 1.622, 10.938], [9.299, 7.012, 11.578], [8.778, 4.847, 6.213], [7.873, 5.336, 12.945], [7.301, 9.563, 6.753], [8.658, 9.953, 5.974], [10.003, 3.903, 12.208], [2.06, 9.873, 14.54], [10.303, 7.266, 7.138], [9.363, 4.038, 14.814], [10.142, 0.188, 8.069], [4.367, 7.405, 7.443], [7.208, 2.13, 9.599], [7.586, 9.566, 8.355], [0.325, 8.695, 6.484], [10.347, 1.604, 8.836], [0.586, 2.57, 6.21], [9.76, 1.08, 13.104], [6.732, 8.081, 6.35], [9.588, 9.28, 10.454], [4.532, 7.893, 10.086], [8.812, 9.456, 21.785], [5.312, 6.733, 21.984], [1.813, 8.208, 23.37], [7.243, 8.181, 19.434], [3.554, 1.812, 23.793], [0.059, 0.371, 22.263], [5.306, 4.204, 21.787], [0.059, 5.62, 22.27], [0.053, 5.759, 16.417], [5.314, 8.207, 23.374], [3.6, 5.061, 20.06], [3.393, 5.628, 16.524], [7.06, 0.369, 22.271], [3.567, 0.12, 20.025], [7.058, 1.809, 23.799], [7.317, 2.968, 19.349], [0.062, 9.503, 23.737], [1.81, 6.733, 21.982], [5.579, 8.857, 14.792], [8.866, 4.216, 19.619], [1.809, 1.484, 21.978], [10.493, 0.638, 16.25], [8.806, 2.956, 23.375], [1.819, 9.147, 19.634], [3.532, 8.02, 20.004], [0.006, 8.409, 15.116], [6.84, 1.312, 18.283], [1.916, 7.79, 18.056], [1.807, 2.955, 23.371], [7.066, 9.503, 23.747], [3.582, 4.478, 14.18], [6.722, 2.059, 16.498], [3.562, 7.063, 23.793], [3.776, 2.636, 16.284], [5.254, 10.457, 17.983], [5.5, 4.061, 19.714], [0.187, 1.418, 18.29], [3.5, 6.486, 18.381], [0.059, 1.808, 23.795], [3.56, 5.62, 22.269], [8.811, 6.734, 21.983], [3.545, 1.143, 18.147], [1.601, 4.001, 19.762], [8.809, 1.486, 21.981], [0.158, 6.695, 18.246], [0.034, 8.084, 19.916], [3.564, 9.505, 23.745], [0.064, 7.061, 23.798], [4.914, 2.328, 18.996], [8.91, 9.399, 19.613], [5.318, 9.454, 21.789], [5.31, 1.482, 21.985], [7.061, 5.38, 20.19], [8.813, 8.207, 23.371], [7.059, 5.619, 22.272], [0.046, 5.401, 20.16], [1.271, 3.511, 15.521], [3.559, 0.37, 22.268], [7.05, 4.251, 23.748], [1.816, 9.454, 21.784], [9.643, 8.586, 17.711], [5.306, 2.957, 23.373], [6.954, 0.088, 20.135], [0.146, 0.155, 20.064], [5.275, 9.165, 19.611], [8.801, 4.206, 21.79], [7.064, 7.059, 23.799], [1.807, 4.204, 21.788], [6.878, 6.626, 18.167], [0.052, 4.251, 23.744], [3.555, 4.254, 23.745], [5.118, 7.738, 18.123], [8.765, 0.564, 18.342], [5.43, 5.202, 18.124], [2.918, 4.129, 15.873], [7.508, 1.466, 11.023], [1.586, 5.527, 12.408], [5.626, 2.744, 14.925], [2.07, 2.506, 18.531], [9.752, 9.541, 16.223], [1.13, 1.215, 14.179], [7.158, 10.424, 13.198], [5.454, 10.106, 13.559], [2.98, 5.958, 13.384], [8.088, 7.824, 13.774], [8.129, 1.239, 12.66], [9.902, 3.293, 17.403], [7.632, 2.854, 13.334], [4.777, 1.114, 13.96], [7.188, 7.002, 16.272], [8.054, 9.734, 15.818], [7.203, 8.34, 15.197], [4.274, 6.555, 12.384], [10.381, 2.833, 19.848], [1.821, 0.035, 18.081]]}, "structure_after_r2SCAN": {"cell_angstrom": [10.5, 10.5, 29.0], "elements": "O Si O O Si O O O Si O O O Si Si O O Si O O Si Si Si O O O O O O O Si Si O O Si O Si Si O Si O O O O O O O Si O O Si O Si O Si O Si O O O Si O O O Si O O Si Si O O O O O O Hf O O Hf O Hf O Hf O O Hf O O O O O O Hf O O Hf Hf O O Hf O Hf O O O O O O Hf Hf Hf O Hf O Hf Hf O Hf O O O O Hf O O O Hf Hf O O Hf O O O Hf O O Hf O O O Hf O O O O O Ge O O Y O Ge Y O Ge Ge O Ge O O O O O Ge O O O", "tags": "11101001111001111000000001101101110011010000100011111010011010010000101122212222121121212211212111112211211111222112112211221221122212111222122111111111111111111111111", "positions_angstrom": [[0.807, 8.624, 12.526], [10.537, 8.097, 11.258], [5.982, 6.15, 9.082], [5.727, 4.44, 7.289], [5.12, 7.806, 11.579], [9.86, 3.636, 5.889], [4.069, 10.345, 7.628], [6.706, 7.382, 11.568], [0.95, 4.415, 11.454], [6.867, 3.727, 9.56], [4.838, 9.276, 12.162], [3.89, 1.062, 5.285], [5.192, 7.603, 6.073], [10.444, 4.305, 16.037], [0.651, 5.044, 9.973], [3.114, 5.938, 9.216], [1.509, 6.236, 9.308], [2.062, 2.992, 5.638], [9.553, 6.292, 6.047], [6.739, 4.906, 8.446], [4.602, 10.347, 6.082], [10.162, 10.208, 6.515], [0.714, 2.523, 7.825], [4.682, 3.587, 5.201], [3.867, 2.398, 7.544], [8.901, 5.859, 18.252], [2.034, 3.272, 11.133], [0.279, 1.008, 5.718], [8.74, 2.02, 8.842], [8.976, 9.085, 9.021], [3.622, 2.554, 5.924], [1.098, 7.6, 10.11], [1.856, 5.379, 18.227], [7.998, 6.905, 12.435], [6.201, 0.14, 6.25], [4.479, 6.776, 8.917], [1.401, 8.594, 14.099], [0.62, 1.34, 10.175], [4.22, 1.172, 8.57], [3.228, 1.228, 9.813], [7.399, 4.626, 5.313], [4.439, 8.884, 5.375], [8.222, 4.952, 7.76], [5.248, 6.187, 5.278], [5.842, 1.398, 8.98], [1.017, 6.368, 7.754], [5.783, 4.693, 5.696], [9.318, 7.638, 8.383], [2.368, 7.288, 14.248], [8.85, 4.084, 13.268], [2.223, 0.988, 12.301], [2.082, 1.658, 10.913], [9.362, 7.021, 11.525], [8.778, 4.847, 6.213], [7.914, 5.336, 12.844], [7.301, 9.563, 6.753], [8.658, 9.953, 5.974], [10.065, 3.916, 12.164], [2.152, 9.934, 14.467], [10.303, 7.266, 7.138], [9.439, 4.126, 14.748], [10.142, 0.188, 8.069], [4.367, 7.405, 7.443], [7.218, 2.132, 9.588], [7.586, 9.566, 8.355], [0.325, 8.695, 6.484], [10.347, 1.604, 8.836], [0.586, 2.57, 6.21], [9.854, 1.097, 13.039], [6.732, 8.081, 6.35], [9.603, 9.302, 10.442], [4.564, 7.924, 10.047], [8.961, 9.558, 21.688], [5.462, 6.836, 21.887], [1.963, 8.31, 23.273], [7.387, 8.275, 19.359], [3.704, 1.914, 23.696], [0.209, 0.473, 22.166], [5.455, 4.306, 21.69], [0.209, 5.722, 22.174], [0.173, 5.85, 16.317], [5.464, 8.309, 23.277], [3.739, 5.165, 19.957], [3.546, 5.721, 16.401], [7.21, 0.472, 22.174], [3.703, 0.218, 19.931], [7.208, 1.911, 23.702], [7.461, 3.077, 19.234], [0.212, 9.605, 23.64], [1.96, 6.835, 21.885], [5.678, 8.882, 14.736], [9.009, 4.314, 19.545], [1.958, 1.586, 21.881], [10.594, 0.706, 16.159], [8.956, 3.058, 23.278], [1.955, 9.238, 19.544], [3.676, 8.113, 19.898], [0.08, 8.487, 15.036], [6.974, 1.407, 18.199], [2.053, 7.869, 17.973], [1.956, 3.058, 23.274], [7.215, 9.605, 23.65], [3.634, 4.526, 14.078], [6.848, 2.153, 16.406], [3.711, 7.166, 23.696], [3.869, 2.719, 16.192], [5.398, 10.54, 17.896], [5.64, 4.146, 19.623], [0.326, 1.511, 18.215], [3.652, 6.582, 18.286], [0.208, 1.911, 23.698], [3.71, 5.722, 22.172], [8.961, 6.836, 21.886], [3.684, 1.214, 18.075], [1.754, 4.1, 19.665], [8.959, 1.589, 21.884], [0.305, 6.772, 18.159], [0.174, 8.18, 19.824], [3.714, 9.608, 23.648], [0.213, 7.163, 23.701], [5.061, 2.415, 18.897], [9.047, 9.494, 19.53], [5.467, 9.556, 21.692], [5.46, 1.585, 21.888], [7.195, 5.483, 20.086], [8.963, 8.309, 23.274], [7.209, 5.721, 22.175], [0.208, 5.501, 20.051], [1.373, 3.603, 15.425], [3.709, 0.472, 22.171], [7.199, 4.354, 23.651], [1.966, 9.557, 21.687], [9.762, 8.667, 17.631], [5.456, 3.06, 23.276], [7.096, 0.191, 20.032], [0.289, 0.254, 19.967], [5.426, 9.257, 19.521], [8.95, 4.308, 21.693], [7.214, 7.162, 23.702], [1.956, 4.307, 21.691], [7.022, 6.7, 18.117], [0.202, 4.354, 23.647], [3.705, 4.357, 23.648], [5.276, 7.823, 18.041], [8.904, 0.652, 18.247], [5.566, 5.284, 18.035], [3.019, 4.22, 15.794], [7.557, 1.484, 10.999], [1.655, 5.57, 12.321], [5.723, 2.834, 14.87], [2.217, 2.58, 18.466], [9.839, 9.618, 16.151], [1.203, 1.281, 14.172], [7.267, 10.38, 13.088], [5.562, 10.132, 13.506], [3.043, 6.012, 13.311], [8.167, 7.819, 13.713], [8.216, 1.237, 12.629], [10.033, 3.369, 17.303], [7.729, 2.858, 13.292], [4.955, 1.177, 13.877], [7.311, 7.024, 16.198], [8.141, 9.782, 15.733], [7.305, 8.366, 15.138], [4.35, 6.577, 12.313], [10.523, 2.938, 19.746], [1.953, 0.118, 17.976]]}, "run_times": ["melt and quench of 2 cells with the learned potential PET-MAD, 64 runs (167 atoms): 2,322 to 6,673 s each on 4 vCPUs (AMD EPYC, Intel Xeon).", "r²SCAN relaxation, 127 runs (167 atoms): 107 to 737 s each on 16 vCPUs (AMD EPYC, Intel Xeon).", "HSE06 single point, 4 runs (167 atoms): 471 to 529 s each on 16 vCPUs (AMD EPYC)."]}